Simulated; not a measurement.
{"material": "amorphous Sb₃₁Ge₁₁S₃₃Se₂₅", "nominal_atomic_percent": {"Ge": 11.0, "S": 33.0, "Sb": 31.0, "Se": 25.0}, "how_its_cells_were_made": "A learned potential (a NEP) cooled 6 melts of about 100 atoms (starting temperature 1200 K) at 0.7 K/ps, under 0.3 GPa, and another, PET-MAD, annealed them. VASP, in r²SCAN+rVV10 without spin, then relaxed each glass's atoms and volume at 0 K. The melts were cooled under a load, which was chosen to bring six trial glasses near their measured densities. So fast a quench leaves more disorder than a real glass has, and the composition may really crystallise or unmix.", "cell": "Number 5 of 6. One cell's values scatter about the glass's.", "atoms_in_the_cell": {"Ge": 11, "S": 32, "Sb": 30, "Se": 24}, "structure": {"method": "A learned potential's quench, last relaxed in r²SCAN+rVV10 by our DFT code.", "cubic_cell_side_angstrom": 14.034, "positions_angstrom": {"Ge": [[0.74, 10.74, 5.97], [13.61, 7.02, 1.38], [10.33, 12.06, 9.21], [11.24, 13.83, 0.17], [10.33, 5.89, 10.06], [1.34, 10.01, 2.34], [0.98, 7.04, 6.09], [11.07, 9.75, 6.57], [5.19, 6.54, 7.99], [6.37, 11.88, 4.0], [8.03, 5.81, 1.67]], "S": [[13.43, 2.08, 8.44], [3.26, 6.46, 2.79], [5.79, 7.42, 10.0], [9.88, 7.06, 1.42], [3.44, 2.5, 5.24], [12.43, 5.44, 10.61], [6.05, 11.48, 6.14], [6.76, 7.27, 2.79], [11.85, 3.69, 5.84], [6.74, 5.26, 13.95], [1.6, 12.69, 6.9], [1.01, 12.25, 2.06], [5.84, 4.48, 7.75], [9.65, 11.53, 7.0], [3.02, 6.27, 8.51], [4.67, 12.53, 9.28], [13.34, 9.12, 2.18], [6.54, 1.64, 9.32], [10.57, 9.43, 12.42], [0.31, 1.11, 4.64], [9.79, 1.2, 1.1], [5.23, 13.79, 3.68], [13.18, 0.8, 13.9], [5.43, 10.38, 2.6], [10.54, 13.2, 12.15], [9.19, 6.01, 11.95], [2.35, 8.76, 10.89], [8.48, 12.08, 3.35], [11.76, 4.15, 0.07], [1.29, 7.2, 13.91], [10.26, 7.94, 9.19], [0.14, 5.59, 7.78]], "Sb": [[8.37, 0.39, 10.84], [13.01, 13.5, 7.09], [0.54, 12.65, 13.65], [12.4, 1.18, 3.08], [2.43, 1.5, 3.19], [6.7, 4.51, 5.05], [7.13, 3.94, 10.3], [2.93, 9.44, 8.62], [3.12, 8.38, 1.05], [11.49, 5.98, 6.79], [8.63, 8.51, 11.17], [2.26, 12.17, 9.35], [0.28, 5.36, 3.49], [6.59, 2.8, 0.08], [9.36, 11.32, 13.33], [11.78, 4.02, 3.32], [5.52, 10.83, 11.64], [8.58, 6.12, 6.64], [7.53, 9.66, 7.03], [0.39, 3.5, 6.57], [3.4, 4.83, 0.99], [7.5, 9.32, 1.65], [11.48, 6.54, 13.61], [0.9, 1.45, 10.34], [4.63, 0.85, 10.79], [5.1, 0.81, 5.97], [3.93, 12.7, 0.66], [12.31, 3.29, 11.83], [3.57, 6.62, 10.88], [8.6, 0.55, 3.26]], "Se": [[12.68, 7.34, 4.93], [2.41, 0.46, 13.46], [1.23, 3.44, 1.75], [7.91, 11.18, 10.56], [4.82, 2.99, 2.14], [10.61, 0.61, 4.89], [6.08, 12.88, 13.17], [12.88, 12.11, 9.17], [8.38, 3.9, 2.96], [2.88, 10.86, 13.25], [5.49, 7.86, 6.11], [9.41, 4.18, 8.63], [2.38, 9.93, 4.53], [9.1, 8.77, 5.16], [12.72, 11.45, 5.11], [8.84, 2.67, 11.98], [7.38, 2.11, 5.88], [11.36, 11.71, 1.11], [4.85, 3.27, 12.18], [3.05, 2.03, 9.06], [0.87, 3.58, 11.82], [9.89, 0.45, 8.8], [6.47, 8.76, 13.34], [0.45, 9.1, 7.73]]}}, "density": {"method": "The volume that VASP's r²SCAN+rVV10 gave after the learned potential's quench.", "known_error": "It was about 4% under the measured density in 32 chalcogenide glasses and films.", "g_per_cm3": 4.43}, "thermal_conductivity": {"method": "Calculated by the harmonic theory of Allen and Feldman, in r²SCAN+rVV10 without spin, by our plane-wave PAW DFT code. That relaxed the cell's atoms again at its volume, to 0.003 eV/Å, and found its force constants by perturbation theory, at 300 eV and Γ. They were interpolated to 4×4×4 wavevectors, with the long-ranged forces of the Born charges. A mode's diffusivity sums its couplings to the others by the heat flux, and we gave that sum's delta function a Gaussian's standard deviation of 0.45 meV, which is four spacings of the lower half of the modes. The modes have Bose–Einstein statistics, and the structure is frozen at every temperature. Anharmonicity, the long free paths of sound waves, any electrons' heat and a film's interfaces are left out.", "known_error": "It usually reads low, and it failed its check on changes. For about 35 chalcogenide glasses and films at room temperature, it gave a median of about 0.75 of the measured value, and 0.6 to 1.15 for eight in ten. Most bulk selenides read about 0.7, as did Ge₂Sb₂Te₅, the best-measured film, while one laboratory's films and two Te-rich glasses mostly read high. It followed the changes among bulk Ge–Ga–Se glasses, but among like tellurides it did worse than assuming none. Other temperatures are unchecked, and many such glasses soften or crystallise below 600 K.", "cautions": ["Some of these results are doubtful; see the notes after them."], "at_300_k_w_per_m_k": 0.203, "along_x_y_and_z_at_300_k_w_per_m_k": [0.212, 0.22, 0.178], "by_temperature_w_per_m_k": {"100 K": 0.176, "150 K": 0.191, "200 K": 0.198, "250 K": 0.201, "300 K": 0.203, "400 K": 0.205, "500 K": 0.206, "600 K": 0.207}, "notes_on_the_results": {"cautions": ["In this cell, some interpolated modes away from Γ are imaginary, and are left out."]}}, "dielectric_response": {"method": "Perturbation theory in r²SCAN+rVV10 by our DFT code, on one shifted k-point, with the ions' part from the harmonic modes at Γ. One soft mode can dominate that part in a cell.", "known_error": "These weren't checked against measurements, and defect levels in a quenched cell's gap can inflate them. In 99 chalcogenide cells the electronic constant was a median 6% above that of a method in VASP, and the static one 9%. In this cell, the program warned that the k-points may be too few for this response.", "electronic_dielectric_constant": 9.42, "static_dielectric_constant": 40.3, "mean_born_charges_e": {"Ge": 2.55, "S": -2.17, "Sb": 3.05, "Se": -2.09}}, "run_times": ["r²SCAN+rVV10 relaxation, perturbation theory with a field and Allen–Feldman sums in our DFT code (97 atoms): 826 s on 16 vCPUs (AMD EPYC)."]}